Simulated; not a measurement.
{"formula": "WCr4Ir", "space_group": "F-43m", "property": "Mössbauer parameters", "of": {"nucleus": "193Ir"}, "method": {"name": "r²SCAN", "program": "dft", "known_error": "In our tests its isomer shifts missed 7 measured ones by 0.12 mm/s on average, of a range of 2.5, but none was in an alloy."}, "notes": ["The parameters are for atoms at rest. They are calculated with harder PAW data than usual. Velocities are for the γ ray of 73 keV.", "The hyperfine field rests on the calculated magnetic order, leaves out its orbital and dipolar parts, which can be as large, and isn't given as a value. It has hardly been tested at this nucleus, and may be several times off.", "The isomer shift is against Ir metal, from the density at the nucleus by a straight line that is fitted to the measured shifts of 7 sites. So few sites make the known error itself unsure, and five of them are complex ions, which we calculated in salts of our own choice.", "The values leave out spin–orbit coupling.", "The remaining notes are on the crystal's structure and ground state.", "r²SCAN puts the magnetic metals Cr, Fe and Co too low in energy beside many of their compounds, so one that has been made can seem unstable, most of all where that element is among its competing phases."], "caution": "The crystal's structure or ground state is in some doubt; see the notes after the results.", "values": {"sites": {"Ir": {"isomer_shift_mm_per_s": 0.64, "quadrupole_splitting_mm_per_s": 0, "contact_hyperfine_field_T": null}}}, "structure": {"cell": {"a": 6.694}, "sites": [["W", "4a", 0, 0, 0], ["Cr", "16e", 0.6265, 0.6265, 0.6265], ["Ir", "4c", 0.25, 0.25, 0.25]], "relaxed_in": "r²SCAN", "starting_structure": "a calculated one from the Alexandria database"}, "ground_state": {"method": "r²SCAN", "program": "dft", "energy_above_hull_meV_per_atom": 259, "magnetic_order": "antiferromagnetic", "kind_of_order_is_decided_in_this_method": false}, "notes_on_the_results": {"notes": ["At Ir the calculation gives a contact hyperfine field of zero.", "By Löwdin's projections, Ir's d orbitals hold 7.84 electrons. These counts move charge from anions to cations, so they compare only between sites with like neighbours, and to about 0.03 electron.", "The remaining notes are on the crystal's structure and ground state.", "The magnetic order is undecided, since the lowest states are too close to rank with confidence. DFT often gives a metal weak moments that the real one lacks, so this one's may not be real.", "In its magnetic order, a distortion strains the crystal by up to 0.3%, which is averaged out in the structure that is given."]}, "run_times": {"this_property": ["r²SCAN single point with electric field gradients, 2 runs (6 atoms, spin-polarised, 800 eV cutoff): 3.0 min (2,400 k-points) and 8.6 min (17×17×17 k-mesh) on 16 vCPUs.", "r²SCAN single point (6 atoms, 1,152 k-points, spin-polarised): 2.2 min on 4 vCPUs (AMD EPYC).", "Together these used 3.2 vCPU-hours."]}}